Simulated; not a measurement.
{"material": "amorphous Mg₀.₇Sc₀.₃O₁.₁₅ on 4H-SiC", "family": "amorphous insulators on GaN and silicon carbide", "design": {"channel": "4H-SiC", "host": "Mg", "guest": "Sc", "share": 0.3, "nitrogen": 0}, "what": "one cell of amorphous Mg₀.₇Sc₀.₃O₁.₁₅", "formula": "Mg42Sc18O69", "method": "Quenched from the melt with the learned potential PET-MAD, which also gave the vibrations, and relaxed with its cell in r²SCAN (our DFT code). The gap with vibrations is from one snapshot, so its difference from the gap at rest is noisy. A gap is at Γ. It passes over one filled level for every 20 anions, and up to as many empty ones that are spread over fewer than ten atoms. The optical permittivity is from r²SCAN in VASP.", "check_against_measurements": {"summary": "Barriers for holes were compared with 18 photoemission values from three groups, mostly of simple oxides on GaN. A change of insulator within one group's values was 0.63 eV off, against 1.03 eV for predicting no change, but among the metal oxides alone it was hardly better than predicting no change. Barriers for electrons failed the same check (1.6 eV off, no better than no change), and oxynitrides, the interface's own dipole and the other properties are unchecked.", "properties": {"barrier for holes": {"bar": "missed, with an error in a change of 0.63 eV, where 0.5 was allowed and predicting no change gives 1.03", "least_change_taken_as_resolved": "0.65 eV"}}, "failed": {"barrier for electrons": "an error in a change of 1.63 eV, against a bar of 0.50 and 1.60 for predicting no change"}}, "known_limit": "Against 12 measured cases on GaN and SiC, ten of this method's conduction edges were within about 0.8 eV, as often high as low. MgO's was about 3 eV too low, and that of an oxide of Al and Ti 1.5 eV too high. So a change in the barrier for electrons between insulators was no better than predicting none.", "caveats": ["By our own rule, a cell is partly crystallised if its cations' strongest Bragg peak is over half a perfect crystal's. Glassy ones have 0.15 to 0.4 of it, and some lie between.", "The hybrid's gaps of these glasses can miss those of real films by about 2 eV either way. Silica's is 9.9 eV against a measured 8.9 (Afanas'ev and Stesmans, 2000), and MgO's barriers on GaN are 2.3 eV for holes and 0.1 for electrons, against a measured 1.2 and 2.8 (Supardan and colleagues, 2019)."], "quench_ps": 13.8, "partly_crystallised": false, "density_g_cm3": 3.158, "optical_permittivity_zz": 3.317, "gap_ev": {"r2scan": 3.95, "hse06": 4.904, "dielectric_dependent_pbe0": 6.113, "dielectric_dependent_pbe0_with_vibrations": 5.64}, "cations": {"Mg": {"anions_around": 4.476, "median_bond_angstrom": 2.013}, "Sc": {"anions_around": 5.444, "median_bond_angstrom": 2.091}}, "largest_force_left_ev_angstrom": 0.027, "structure_from_learned_potential": {"lattice_angstrom": [[11.554, 0.0, 0.0], [0.0, 11.554, 0.0], [0.0, 0.0, 11.554]], "sites_fractional": [["O", 0.1625, 0.2827, 0.1063], ["O", 0.8778, 0.4017, 0.5208], ["O", 0.594, 0.8119, 0.4397], ["Mg", 0.2088, 0.8052, 0.3401], ["O", 0.008, 0.6055, 0.6083], ["Mg", 0.7256, 0.7537, 0.6608], ["O", 0.2995, 0.6838, 0.8667], ["O", 0.7007, 0.0026, 0.3483], ["Mg", 0.0509, 0.9973, 0.4392], ["O", 0.2416, 0.4839, 0.7347], ["O", 0.3447, 0.085, 0.0344], ["O", 0.0994, 0.8512, 0.5195], ["O", 0.3143, 0.457, 0.0122], ["O", 0.9812, 0.008, 0.7619], ["Sc", 0.8363, 0.7704, 0.9425], ["O", 0.442, 0.1107, 0.2867], ["O", 0.9127, 0.3679, 0.0311], ["Mg", 0.8054, 0.032, 0.7455], ["O", 0.5518, 0.72, 0.6698], ["Sc", 0.6846, 0.9138, 0.1962], ["Mg", 0.8532, 0.4041, 0.3433], ["Mg", 0.2815, 0.073, 0.3436], ["O", 0.5956, 0.4948, 0.0153], ["Sc", 0.7338, 0.3548, 0.0465], ["Mg", 0.0258, 0.4096, 0.608], ["Mg", 0.4475, 0.7545, 0.5265], ["Sc", 0.0313, 0.2318, 0.9999], ["Sc", 0.583, 0.5316, 0.6098], ["Mg", 0.8892, 0.189, 0.5327], ["O", 0.866, 0.6643, 0.1004], ["O", 0.0105, 0.3732, 0.2961], ["Mg", 0.4047, 0.6436, 0.7395], ["Mg", 0.6073, 0.4833, 0.3252], ["Mg", 0.0887, 0.2332, 0.2578], ["O", 0.9869, 0.1004, 0.3084], ["Mg", 0.5142, 0.7468, 0.2889], ["O", 0.534, 0.3354, 0.3593], ["Sc", 0.9955, 0.9681, 0.1927], ["Sc", 0.6263, 0.259, 0.4809], ["Mg", 0.1635, 0.6445, 0.6786], ["O", 0.4741, 0.9075, 0.8581], ["O", 0.5092, 0.9008, 0.2337], ["O", 0.2413, 0.8524, 0.0148], ["Mg", 0.6446, 0.5873, 0.8711], ["O", 0.9, 0.6018, 0.3636], ["Mg", 0.7511, 0.0962, 0.02], ["Sc", 0.3934, 0.0782, 0.8627], ["O", 0.8705, 0.763, 0.7681], ["Sc", 0.6959, 0.6145, 0.1177], ["Mg", 0.5649, 0.23, 0.2246], ["Mg", 0.3229, 0.2621, 0.037], ["Sc", 0.5294, 0.9768, 0.3992], ["O", 0.9901, 0.8405, 0.9917], ["O", 0.6563, 0.7379, 0.9739], ["Sc", 0.1185, 0.4847, 0.3628], ["Mg", 0.7319, 0.7096, 0.3933], ["Mg", 0.3662, 0.3096, 0.2993], ["O", 0.6503, 0.2915, 0.9028], ["Mg", 0.1806, 0.2396, 0.5111], ["Mg", 0.5376, 0.9197, 0.6928], ["O", 0.3138, 0.2675, 0.6201], ["O", 0.4305, 0.5398, 0.5194], ["O", 0.122, 0.8129, 0.7429], ["O", 0.911, 0.0107, 0.538], ["Sc", 0.2435, 0.8882, 0.6211], ["Mg", 0.3146, 0.4371, 0.5873], ["O", 0.6207, 0.3538, 0.6279], ["O", 0.3815, 0.2604, 0.875], ["O", 0.6861, 0.7421, 0.2338], ["Sc", 0.9144, 0.5838, 0.7648], ["Mg", 0.1153, 0.1072, 0.7222], ["Mg", 0.4599, 0.0265, 0.1394], ["Sc", 0.9837, 0.675, 0.2309], ["O", 0.041, 0.2253, 0.6133], ["O", 0.7531, 0.5675, 0.6784], ["O", 0.2769, 0.4613, 0.2836], ["Sc", 0.9558, 0.5316, 0.0145], ["Mg", 0.3772, 0.8043, 0.9419], ["O", 0.2735, 0.0381, 0.7402], ["O", 0.3041, 0.7254, 0.6236], ["Mg", 0.3659, 0.5808, 0.361], ["O", 0.885, 0.1587, 0.9244], ["Mg", 0.6221, 0.9003, 0.9339], ["O", 0.8362, 0.7683, 0.5224], ["O", 0.1914, 0.9587, 0.2565], ["Mg", 0.1976, 0.4466, 0.1336], ["Sc", 0.9722, 0.8664, 0.6594], ["O", 0.7809, 0.9482, 0.9039], ["O", 0.9299, 0.4101, 0.753], ["Mg", 0.2139, 0.9962, 0.0867], ["O", 0.8322, 0.0003, 0.147], ["Mg", 0.7666, 0.9317, 0.4971], ["O", 0.0626, 0.0638, 0.0556], ["O", 0.6783, 0.559, 0.4567], ["Mg", 0.4507, 0.481, 0.114], ["O", 0.219, 0.0553, 0.5091], ["O", 0.7162, 0.2149, 0.1479], ["Mg", 0.6287, 0.2237, 0.7494], ["Sc", 0.1301, 0.772, 0.913], ["O", 0.4445, 0.3129, 0.1434], ["O", 0.7917, 0.1988, 0.6858], ["O", 0.7782, 0.2384, 0.4004], ["O", 0.2279, 0.2286, 0.3493], ["O", 0.533, 0.1214, 0.5037], ["O", 0.109, 0.2355, 0.8431], ["O", 0.4994, 0.5825, 0.2411], ["O", 0.5124, 0.0997, 0.7359], ["Mg", 0.7856, 0.3844, 0.6647], ["Mg", 0.9373, 0.2437, 0.7796], ["O", 0.814, 0.5784, 0.9112], ["Mg", 0.953, 0.9983, 0.9328], ["Mg", 0.2306, 0.5367, 0.894], ["O", 0.0634, 0.6003, 0.8829], ["Mg", 0.2524, 0.312, 0.7778], ["O", 0.608, 0.0083, 0.0607], ["O", 0.0794, 0.5638, 0.1315], ["O", 0.7341, 0.4619, 0.2085], ["Mg", 0.9998, 0.7231, 0.4575], ["O", 0.5138, 0.5168, 0.7823], ["O", 0.1268, 0.6586, 0.3546], ["Sc", 0.3891, 0.11, 0.6037], ["O", 0.703, 0.9271, 0.6585], ["Mg", 0.843, 0.5674, 0.5237], ["Mg", 0.5031, 0.386, 0.8965], ["O", 0.985, 0.8348, 0.3019], ["O", 0.1643, 0.4185, 0.511], ["Mg", 0.8103, 0.1269, 0.2769], ["O", 0.4182, 0.9292, 0.5636], ["O", 0.3643, 0.7484, 0.3723]]}, "structure_after_r2scan": {"lattice_angstrom": [[11.299, -0.032, -0.077], [-0.032, 11.597, 0.278], [-0.077, 0.278, 11.78]], "sites_fractional": [["O", 0.1579, 0.2832, 0.1066], ["O", 0.8761, 0.3948, 0.5227], ["O", 0.5927, 0.8112, 0.4375], ["Mg", 0.1986, 0.816, 0.3361], ["O", 0.0095, 0.6004, 0.6067], ["Mg", 0.7297, 0.7491, 0.6529], ["O", 0.3048, 0.6794, 0.8632], ["O", 0.707, 0.0018, 0.3476], ["Mg", 0.0562, 0.0122, 0.4511], ["O", 0.2356, 0.4797, 0.7292], ["O", 0.3471, 0.0847, 0.032], ["O", 0.0996, 0.8559, 0.516], ["O", 0.3107, 0.4559, 0.0105], ["O", 0.9812, 0.0031, 0.7639], ["Sc", 0.8336, 0.7629, 0.9315], ["O", 0.4496, 0.1082, 0.2871], ["O", 0.9088, 0.3635, 0.0339], ["Mg", 0.8024, 0.0276, 0.7425], ["O", 0.5557, 0.7167, 0.6673], ["Sc", 0.6917, 0.9201, 0.1963], ["Mg", 0.8418, 0.3994, 0.3468], ["Mg", 0.2858, 0.08, 0.3413], ["O", 0.5933, 0.4898, 0.0153], ["Sc", 0.7284, 0.3608, 0.0576], ["Mg", 0.0315, 0.4097, 0.6091], ["Mg", 0.4484, 0.7573, 0.5242], ["Sc", 0.0304, 0.2253, 0.9978], ["Sc", 0.5822, 0.5326, 0.6099], ["Mg", 0.8882, 0.1974, 0.5367], ["O", 0.8564, 0.6558, 0.0933], ["O", 0.9982, 0.3629, 0.3004], ["Mg", 0.4094, 0.6466, 0.7386], ["Mg", 0.5951, 0.4925, 0.3294], ["Mg", 0.0884, 0.2369, 0.2575], ["O", 0.9903, 0.1019, 0.3125], ["Mg", 0.5085, 0.7515, 0.2878], ["O", 0.5273, 0.3421, 0.3684], ["Sc", 0.0034, 0.9784, 0.2001], ["Sc", 0.6229, 0.2623, 0.4902], ["Mg", 0.1644, 0.6436, 0.6721], ["O", 0.475, 0.9044, 0.857], ["O", 0.5158, 0.9061, 0.2321], ["O", 0.2468, 0.845, 0.0098], ["Mg", 0.6402, 0.586, 0.8765], ["O", 0.9165, 0.5916, 0.3644], ["Mg", 0.744, 0.1165, 0.0202], ["Sc", 0.396, 0.074, 0.8634], ["O", 0.872, 0.7557, 0.7604], ["Sc", 0.6787, 0.6193, 0.1254], ["Mg", 0.5634, 0.2388, 0.2407], ["Mg", 0.3225, 0.2609, 0.039], ["Sc", 0.533, 0.9785, 0.3959], ["O", 0.9898, 0.8271, 0.9803], ["O", 0.6449, 0.7313, 0.9738], ["Sc", 0.0996, 0.4864, 0.3541], ["Mg", 0.7275, 0.7162, 0.3962], ["Mg", 0.361, 0.3287, 0.3037], ["O", 0.652, 0.2822, 0.9155], ["Mg", 0.1827, 0.2435, 0.5094], ["Mg", 0.5421, 0.9155, 0.6955], ["O", 0.3162, 0.2668, 0.6214], ["O", 0.4258, 0.546, 0.5164], ["O", 0.1239, 0.8074, 0.7372], ["O", 0.9134, 0.0178, 0.5415], ["Sc", 0.2466, 0.8879, 0.6195], ["Mg", 0.3132, 0.4365, 0.5862], ["O", 0.6158, 0.3551, 0.6329], ["O", 0.384, 0.2595, 0.8771], ["O", 0.7019, 0.7495, 0.2352], ["Sc", 0.9168, 0.5766, 0.7633], ["Mg", 0.1171, 0.1044, 0.7276], ["Mg", 0.4676, 0.0366, 0.1393], ["Sc", 0.9696, 0.6761, 0.222], ["O", 0.0455, 0.2253, 0.6163], ["O", 0.7574, 0.5626, 0.6697], ["O", 0.2729, 0.4739, 0.279], ["Sc", 0.9524, 0.5284, 0.0173], ["Mg", 0.3861, 0.7926, 0.9441], ["O", 0.276, 0.0341, 0.7396], ["O", 0.3058, 0.7245, 0.6206], ["Mg", 0.3169, 0.6007, 0.3813], ["O", 0.8846, 0.1536, 0.9228], ["Mg", 0.622, 0.8993, 0.9398], ["O", 0.8413, 0.769, 0.5141], ["O", 0.1974, 0.9694, 0.2514], ["Mg", 0.1952, 0.448, 0.1321], ["Sc", 0.9717, 0.8678, 0.6587], ["O", 0.7807, 0.9349, 0.8959], ["O", 0.9334, 0.4045, 0.7523], ["Mg", 0.2198, 0.9853, 0.0822], ["O", 0.8377, 0.0123, 0.1466], ["Mg", 0.7721, 0.9343, 0.4953], ["O", 0.0651, 0.0551, 0.0522], ["O", 0.6777, 0.5615, 0.4542], ["Mg", 0.4468, 0.484, 0.1124], ["O", 0.2243, 0.0591, 0.5077], ["O", 0.7103, 0.2171, 0.1562], ["Mg", 0.6283, 0.2264, 0.7601], ["Sc", 0.1334, 0.7668, 0.907], ["O", 0.4395, 0.3173, 0.152], ["O", 0.7892, 0.1982, 0.6878], ["O", 0.7699, 0.2363, 0.4031], ["O", 0.2294, 0.2339, 0.3504], ["O", 0.534, 0.1199, 0.5013], ["O", 0.1122, 0.2285, 0.8451], ["O", 0.5125, 0.5983, 0.2181], ["O", 0.5168, 0.0996, 0.7379], ["Mg", 0.7861, 0.3835, 0.6652], ["Mg", 0.9384, 0.2377, 0.7792], ["O", 0.8139, 0.5747, 0.9038], ["Mg", 0.9485, 0.9912, 0.9355], ["Mg", 0.232, 0.5307, 0.885], ["O", 0.0653, 0.5936, 0.8888], ["Mg", 0.2546, 0.3077, 0.7757], ["O", 0.6109, 0.0102, 0.0541], ["O", 0.0689, 0.5589, 0.1471], ["O", 0.7246, 0.4613, 0.215], ["Mg", 0.0081, 0.7215, 0.4553], ["O", 0.5148, 0.5139, 0.7827], ["O", 0.1454, 0.6557, 0.3704], ["Sc", 0.392, 0.1081, 0.6044], ["O", 0.7084, 0.9221, 0.6516], ["Mg", 0.8473, 0.5625, 0.5202], ["Mg", 0.5047, 0.3828, 0.9003], ["O", 0.0024, 0.8272, 0.2905], ["O", 0.1643, 0.4207, 0.5011], ["Mg", 0.811, 0.1318, 0.281], ["O", 0.4215, 0.9285, 0.5688], ["O", 0.3617, 0.7622, 0.3711]]}, "run_times": ["r²SCAN and HSE06 on the channel's crystal in our DFT code (8 atoms): 8 s on 16 vCPUs (Intel Xeon).", "melt, quench and vibrations of the glass with PET-MAD, 6 runs (129 atoms): 1,053 to 1,224 s each on 4 vCPUs (Intel Xeon).", "r²SCAN relaxation of the glass in our DFT code, 6 runs (129 atoms): 95 to 346 s each on 16 vCPUs (AMD EPYC, Intel Xeon).", "levels of the glass in our DFT code, once with HSE06 and twice with dielectric-dependent PBE0, 6 runs (129 atoms): 349 to 527 s each on 16 vCPUs (AMD EPYC).", "melt and quench of the insulator on the channel with PET-MAD, 10 runs (294 atoms): 718 to 2,300 s each on 16 vCPUs (AMD EPYC, Intel Xeon).", "r²SCAN relaxation of the stack in our DFT code, 10 runs (390 atoms): 164 to 379 s each on 16 vCPUs (AMD EPYC, Intel Xeon)."]}